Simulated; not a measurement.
{"formula": "MgTiIrAl", "space_group": "F-43m", "property": "point defect", "of": {"defect": "Ga on Al's site"}, "method": {"name": "HSE06 supercell at one k-point, with the atoms held where r²SCAN left them after a search in PBEsol, and corrected for its size", "program": "VASP 6.6.1, with our DFT code for the band gap and the permittivities, and pydefect 0.10.1 for the correction"}, "notes": ["An electron that might trap itself beside it wasn't sought. Only the nearest neighbours are listed, so longer bonds may be left out.", "The remaining notes are on the crystal's structure and ground state.", "In an intermetallic compound, boride, carbide or silicide of a transition metal, the gap in r²SCAN can be too wide as well as too narrow."], "values": {"host_band_gap_eV": 1.62, "stable_charges": [0], "transition_levels": []}, "structure": {"cell": {"a": 6.215}, "sites": [["Mg", "4a", 0, 0, 0], ["Ti", "4c", 0.25, 0.25, 0.25], ["Ir", "4b", 0.5, 0.5, 0.5], ["Al", "4d", 0.75, 0.75, 0.75]], "relaxed_in": "r²SCAN", "starting_structure": "a calculated one from the Open Quantum Materials Database"}, "ground_state": {"method": "r²SCAN", "program": "our DFT code", "energy_above_hull_meV_per_atom": 7, "magnetic_order": "none"}, "notes_on_the_results": {"notes": ["Charges from +2 to −2 were calculated, in a supercell of 52 atoms whose images lie 9.8 Å apart. There, at one mean-value k-point, away from Γ, VASP relaxed 15 defect structures with PBEsol, and then, with r²SCAN, the best at each charge that the defect held. A relaxation stops, often at its first step in the second functional, once it is predicted to gain under 4 meV more in the first or 8 meV in the second, and that gain is counted. One that runs out of steps may have up to 50 meV left. The size correction (after Kumagai and Oba) uses a static permittivity of 36.", "VASP then ran HSE06 on one of the defect's structures and on the perfect cell, with the atoms held. Those are the states that were stable in r²SCAN or might become so, and the hybrid hasn't tested any other charge. The valence-band top is the perfect cell's highest level, moved by r²SCAN's step from its k-point to the true top, and the gap of 1.6 eV is HSE06's by our DFT code. These values leave out spin–orbit coupling, which narrows the ground state's gap by 0.07 eV.", "The defect is neutral at every Fermi level, with no level found in the gap. No positive state was found to be stable in the gap. No negative state was found to be stable in the gap.", "Counting from the valence-band top, the study from r²SCAN's energies, in the same gap, has no level in the gap.", "At a charge of 0, it has 4 Mg at 2.67 Å, 4 Ir at 2.72 Å and 6 Ti at 3.11 Å, where Al had 4 Mg at 2.69 Å, 4 Ir at 2.69 Å and 6 Ti at 3.11 Å."], "on_the_method": {"known_error": "This sort of defect wasn't checked systematically, but donors' levels deeper than 0.1 eV were 0.3 eV from measured ones on average, and anion vacancies' 0.5 eV."}}, "run_times": {"this_property": ["Our DFT code, r²SCAN single point (4 atoms, 6×6×6 k-mesh): 4 s on 4 vCPUs (Intel Xeon).", "Our DFT code, HSE06 single point with band energies (4 atoms, 6×6×6 k-mesh, bands at 2 k-points): 13 s on 16 vCPUs (Intel Xeon).", "Our DFT code, r²SCAN single point with band energies (4 atoms, 7×7×7 k-mesh, bands at 4 k-points): 5 s on 4 vCPUs (Intel Xeon).", "Our DFT code, r²SCAN DFPT Γ-point phonons, permittivity and Born charges with their ground state (4 atoms, 7×7×7 k-mesh, further k-points of its own for the field's response): 17 s on 4 vCPUs (Intel Xeon).", "pydefect, finite-size charge corrections, 12 runs: 2 to 3 s each on 4 vCPUs (Intel Xeon), summing to 25 s.", "Its runs, timed or not, include those on the perfect crystal, and the semilocal search for the defect's structures."]}}